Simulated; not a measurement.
{"formula": "Tl4Mo5O17", "space_group": "P-1", "property": "Bader charges", "method": {"name": "r²SCAN, with Bader's analysis of the density", "program": "our DFT code", "known_error": "In our tests on over 100 crystals, our DFT code's and VASP's mean charges of an element differed by 0.01 e in the median, and by about 0.3 e at most, in perchlorates, where our DFT code's match a calculation with all the electrons."}, "notes": ["Sites are numbered by element in the order of the structure's list, and are given only where an element's atoms differ by 0.05 e or more.", "A Bader charge is not an oxidation state: in a salt it's usually smaller, and in an alloy it also counts how the atoms share the space.", "Our own script averages the atoms' charges, and gives any maximum of the density on a bond between two like atoms of a non-metal or metalloid to those atoms.", "The values leave out spin–orbit coupling.", "The remaining notes are on the crystal's structure and ground state.", "The gap in r²SCAN is typically 20 to 30% too narrow, by our tests."], "structure": {"cell": {"a": 7.713, "b": 10.755, "c": 10.951, "alpha": 74.13, "beta": 80.43, "gamma": 80.17}, "sites": [["Tl", "2i", 0.0755, 0.2651, 0.2883], ["Tl", "2i", 0.1284, 0.1788, 0.9776], ["Tl", "2i", 0.2468, 0.4295, 0.5906], ["Tl", "2i", 0.3964, 0.8967, 0.3106], ["Mo", "2i", 0.102, 0.0661, 0.6782], ["Mo", "2i", 0.2953, 0.5711, 0.2247], ["Mo", "2i", 0.3112, 0.5186, 0.9258], ["Mo", "2i", 0.3688, 0.8159, 0.9751], ["Mo", "2i", 0.4217, 0.7603, 0.6809], ["O", "2i", 0.0261, 0.139, 0.5324], ["O", "2i", 0.0861, 0.9876, 0.2212], ["O", "2i", 0.1227, 0.5013, 0.3298], ["O", "2i", 0.1833, 0.1863, 0.7261], ["O", "2i", 0.1962, 0.7244, 0.1214], ["O", "2i", 0.1962, 0.4807, 0.0803], ["O", "2i", 0.2095, 0.4523, 0.8356], ["O", "2i", 0.2064, 0.9454, 0.9267], ["O", "2i", 0.2443, 0.6972, 0.8699], ["O", "2i", 0.2814, 0.9286, 0.6583], ["O", "2i", 0.2909, 0.6948, 0.6078], ["O", "2i", 0.3949, 0.2081, 0.4285], ["O", "2i", 0.4022, 0.6326, 0.3175], ["O", "2i", 0.4813, 0.1808, 0.1728], ["O", "2i", 0.4731, 0.4156, 0.2241], ["O", "2i", 0.4776, 0.6079, 0.0425], ["O", "2i", 0.4882, 0.8636, 0.0706]], "relaxed_in": "r²SCAN", "starting_structure": "a measured one from the Crystallography Open Database"}, "values": {"mean_charges_e": {"Tl": 0.87, "Mo": 2.76, "O": -1.02}, "charges_of_unlike_sites_e": {"Mo1": 2.7, "Mo2": 2.77, "Mo3": 2.77, "Mo4": 2.77, "Mo5": 2.79, "O1": -0.95, "O2": -1.0, "O3": -0.96, "O4": -1.02, "O5": -1.07, "O6": -0.99, "O7": -0.91, "O8": -0.96, "O9": -1.14, "O10": -1.12, "O11": -0.9, "O12": -0.9, "O13": -0.94, "O14": -1.08, "O15": -1.17, "O16": -1.22, "O17": -0.93}, "mean_basin_volumes_Å3": {"Tl": 29.3, "Mo": 9.6, "O": 15.4}}, "ground_state": {"method": "r²SCAN", "program": "our DFT code", "energy_above_hull_meV_per_atom": 1, "magnetic_order": "none"}, "run_times": {"this_property": ["Our DFT code, r²SCAN single point with Bader charges (52 atoms, 45 k-points): 56 s on 16 vCPUs (AMD EPYC)."]}}